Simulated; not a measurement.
{"property": "hyperfine couplings of a paramagnetic defect, as ESR and ENDOR would see them", "host": "wurtzite GaN", "formula": "GaN", "defect": "Na on a site of Ga", "symbol": "Na_Ga", "charge": 1, "spin_S": "3/2", "method": "Every coupling is calculated by DFT, and not measured, in the plane-wave PAW program VASP 6.6.1 (a patched build), with the tensors as in Szász, Hornos, Marsman and Gali (Phys. Rev. B 88, 075202). Each is under its method's name: the screened hybrid HSE06; DD-PBE0, an unscreened hybrid with a share of 1/ε∞ = 0.184 of exact exchange (with ε∞ from r²SCAN in our DFT code); the meta-GGA r²SCAN; or the GGA PBEsol. With less exact exchange a trapped carrier tends to spread further. The cell has 156 sites, on r²SCAN's lattice from our DFT code, with the Γ point alone, a cutoff of 405 eV and the PAW files Ga_d_GW, N and Na_pv. The starting structure and the spin came from an earlier search over sites, shapes and spins, in r²SCAN and HSE06 in our DFT code. HSE06 relaxed it at that spin, aiming at forces under 0.05 eV/Å. Each method was then made self-consistent at that one structure and spin, from HSE06's orbitals. To show the one k-point's error, which is probably smaller in the hybrids, PBEsol was also run on a 2×2×2 Monkhorst–Pack mesh. The contact term includes VASP's perturbative term for the core's polarisation at N, which VASP finds with a GGA's potential in every method. It leaves out the frozen core's polarisation at Ga and Na. No zero-field splitting is given, since this method can't give one for spins on heavier atoms or on separate anions. The calculation is scalar-relativistic, with no spin–orbit coupling, and so has no g shift and no orbital term. It has no vibrations either. Nuclear spins, moments and abundances are from EasySpin's table, after Stone (IAEA INDC(NDS)-0658 and 0650).", "lab_check": "For nuclei other than transition-metal guests' own, the method passed its check against 73 measured couplings of 45 centres: HSE06's median error in a coupling's size was 7%, with 65 within 30%. DD-PBE0's was 7%, r²SCAN's 10% and PBEsol's 19%. HSE06's median error in 16 measured quadrupole couplings' sizes was 8%, and 58 of 71 centres had the point group of their source's model. Signs weren't checked, and many of the measured values were read from abstracts or from others' tables. Another 8 measured centres have no finished calculation.", "known_error": "In tests in HSE06 on a few centres, the largest coupling of the atom with the most spin changed by up to 7% in a cell twice as large (5 centres, in SiC, AlN, Si₃N₄ and HfO₂), by up to 3% with a higher cutoff and finer grids (9 centres), and by under 1% when relaxed further (10). In the first two of those tests, weaker couplings changed by up to 11% and 6%. All of those were at the Γ point. For five more centres in smaller cells of InGaZnO₄, In₂O₃ and ZnO, three of them at a mean-value point, the higher cutoff and finer grids changed none by over 4%. In narrower gaps the spin reaches further, and the errors are larger: for Se⁺ in Si, in PBEsol, 512 sites on a mesh changed the nearest Si's coupling by about 20%, and a weaker one by over a factor of two. Each PAW file was tested on a few small radicals or free ions, against all-electron X2C in PySCF in the same functional, with the coupling's operator by our own code. Each isotope below has VASP's error in a for the worst test with s-like spin, and for the worst with pure p or d spin, whose a comes from polarisation alone, where there was such a test. Those errors are percentages of the all-electron HSE06 value, and a positive one lies on the side away from zero. With p or d spin, much of r²SCAN's and PBEsol's difference from HSE06 in a is this error in the core's treatment, so b and the atoms' spins compare the functionals more fairly. The field gradients weren't tested in that way. Quadrupole couplings of B, Zn, Ga, Ge and In may be somewhat off. Searching 47 defects again, with three times the random moves, found a state that was over 0.1 eV lower at 5 of their 154 stable charges (3%), all in oxides.", "definitions": "Couplings are for H = S·A·I, with the state's whole spin S, and include the sign of the isotope's magnetic moment. The isotropic part a is the contact term. The axial part b is half of the dipolar principal value of largest size, so an axial tensor has a + 2b along its axis and a − b across it. At g = 2, 28.0 MHz splits a line by 1 mT. Vzz is the electric field gradient's principal value of largest size, and η is |Vxx − Vyy|/|Vzz|. In the methods other than HSE06, b and Vzz are from the principal values whose axes lie nearest to HSE06's. An atom's spin is the net spin, in electrons, of all the space that is nearer to it than to any other atom, so a vacancy's is shared among its neighbours. The parts by angular momentum are those within its PAW sphere, which misses much of a diffuse orbital and can take in some of a neighbour's. Places are in Å from the defect's middle. They and the axes are in the Cartesian frame of the primitive cell below. A small v is a vacancy.", "notes": ["Another state, with Sz = 1/2, was relaxed too, and in HSE06 lies 0.04 eV above this one. That one has opposed spins, and so is a mixture of spin states, whose own energies usually lie further apart."], "structure_in_HSE06": {"in_words": "One Na lies on a 4-fold site of Ga, with 4 N at 2.22 to 2.23 Å.", "atoms_as_element_x_y_z_spin": ["Na 0.00 0.00 0.00 0.07", "N 0.00 0.00 2.22 0.24", "N -1.86 -1.07 -0.60 0.75", "N 1.86 -1.07 -0.60 0.75", "N 0.00 2.15 -0.60 0.75"]}, "spin_on_all_atoms_by_element": {"HSE06": {"Ga": -0.07, "N": 3.0, "Na": 0.07}, "DD-PBE0": {"Ga": -0.06, "N": 2.99, "Na": 0.07}, "r²SCAN": {"Ga": -0.08, "N": 3.01, "Na": 0.06}, "PBEsol": {"Ga": 0.0, "N": 2.94, "Na": 0.05}, "PBEsol on the mesh": {"Ga": 0.01, "N": 2.93, "Na": 0.06}}, "isotopes": {"²³Na": {"I": "3/2", "γ/2π_MHz/T": 11.269, "Q_barn": 0.104, "natural_abundance_percent": 100.0, "tests_on_radicals": {"with s-like spin": {"all_electron_a_in_HSE06_MHz": 877, "VASP's_error_percent": {"HSE06": -3, "r²SCAN": -13, "PBEsol": -3}}}}, "⁶⁹Ga": {"I": "3/2", "γ/2π_MHz/T": 10.248, "Q_barn": 0.171, "natural_abundance_percent": 60.108, "tests_on_radicals": {"with s-like spin": {"all_electron_a_in_HSE06_MHz": 1783, "VASP's_error_percent": {"HSE06": -1, "r²SCAN": -3, "PBEsol": 0}}, "with pure p spin": {"all_electron_a_in_HSE06_MHz": -310, "VASP's_error_percent": {"HSE06": 22, "r²SCAN": 31, "PBEsol": 5}}, "VASP's_error_in_b_in_HSE06_percent": -2}}, "¹⁴N": {"I": "1", "γ/2π_MHz/T": 3.078, "Q_barn": 0.02044, "natural_abundance_percent": 99.632, "tests_on_radicals": {"with s-like spin": {"all_electron_a_in_HSE06_MHz": 127, "VASP's_error_percent": {"HSE06": 2, "r²SCAN": 13, "PBEsol": 5}}, "with pure p spin": {"all_electron_a_in_HSE06_MHz": 26.2, "VASP's_error_percent": {"HSE06": 6, "r²SCAN": 67, "PBEsol": 22}}, "VASP's_error_in_b_in_HSE06_percent": 3}}}, "about_the_shells": "No symmetry was imposed on the runs. The approximate point group has those of the crystal's operations that keep the nearby atoms within 0.07 Å (0.2 Å in a flexible network, if its bonds match), and the main spins and their couplings within 15%, in HSE06 or on a mesh if one was run. Spins and tensors are averaged over it, since the supercell and its k-point often have less symmetry than the defect. Where they split like nuclei by more than that, the group found is too low. A shell is the nuclei of one element that lie about as far from the defect's middle and whose principal values match within about 5% of the largest, by symmetry or by chance. Its values are their mean, and its place, neighbours and axis are those of one of them. Only the defect's own atoms, those with the most spin and the most strongly coupled are given, and none that lies nearly as close to the defect's image in the next cell. The values are for one frozen structure, whose spin can be gathered on fewer atoms than ESR finds. A real centre that hops or tunnels between like distortions shows their average, and one on another of the host's sites may differ.", "approximate_point_group": "C3v", "shells": [{"nucleus": "²³Na", "count": 1, "role": "the defect's own", "place_Å": "0.00 0.00 0.00", "from_the_nearest_atom_with_the_most_spin_Å": 2.23, "neighbours": "4 N at 2.22 to 2.23 Å", "spin_on_each_atom": {"HSE06": 0.071, "DD-PBE0": 0.067, "r²SCAN": 0.063, "PBEsol": 0.054, "PBEsol on the mesh": 0.06}, "spin_in_its_sphere_in_HSE06": {"s": -0.006, "p": 0.028}, "isotropic_a_MHz": {"HSE06": -15.9, "DD-PBE0": -21.0, "r²SCAN": -18.3, "PBEsol": -13.6, "PBEsol on the mesh": -14.2}, "axial_b_MHz": {"HSE06": -1.91, "DD-PBE0": -1.61, "r²SCAN": -1.57, "PBEsol": -1.27, "PBEsol on the mesh": -1.11}, "principal_values_in_HSE06_MHz": [-19.7, -14.0, -14.0], "axis_of_b_in_HSE06": "0.00 0.00 1.00", "quadrupole_coupling_eQVzz/h_MHz": {"HSE06": -2.34, "DD-PBE0": -1.73, "r²SCAN": -1.38, "PBEsol": -0.59, "PBEsol on the mesh": -0.45}, "η_in_HSE06": 0.0}, {"nucleus": "⁶⁹Ga", "count": 6, "place_Å": "-1.65 2.81 0.17", "from_the_nearest_atom_with_the_most_spin_Å": 1.94, "neighbours": "4 N at 1.93 to 1.94 Å", "spin_on_each_atom": {"HSE06": -0.007, "DD-PBE0": -0.006, "r²SCAN": -0.007, "PBEsol": -0.001, "PBEsol on the mesh": -0.002}, "spin_in_its_sphere_in_HSE06": {"s": -0.006, "p": -0.011, "d": 0.009}, "isotropic_a_MHz": {"HSE06": -33.5, "DD-PBE0": -32.0, "r²SCAN": -33.3, "PBEsol": -25.4, "PBEsol on the mesh": -25.1}, "axial_b_MHz": {"HSE06": 0.4, "DD-PBE0": 0.5, "r²SCAN": 0.6, "PBEsol": 0.69, "PBEsol on the mesh": 0.76}, "principal_values_in_HSE06_MHz": [-34.0, -33.9, -32.8], "axis_of_b_in_HSE06": "-0.35 0.93 -0.09", "quadrupole_coupling_eQVzz/h_MHz": {"HSE06": 14.0, "DD-PBE0": 13.1, "r²SCAN": 11.8, "PBEsol": 9.45, "PBEsol on the mesh": 9.93}, "η_in_HSE06": 0.35}, {"nucleus": "⁶⁹Ga", "count": 3, "place_Å": "1.63 -0.94 -2.54", "from_the_nearest_atom_with_the_most_spin_Å": 1.96, "neighbours": "4 N at 1.92 to 1.96 Å", "spin_on_each_atom": {"HSE06": -0.004, "DD-PBE0": -0.003, "r²SCAN": -0.005, "PBEsol": 0.001, "PBEsol on the mesh": 0.001}, "spin_in_its_sphere_in_HSE06": {"s": -0.005, "p": -0.009, "d": 0.009}, "isotropic_a_MHz": {"HSE06": -31.1, "DD-PBE0": -29.8, "r²SCAN": -31.9, "PBEsol": -24.5, "PBEsol on the mesh": -24.6}, "axial_b_MHz": {"HSE06": 0.93, "DD-PBE0": 0.91, "r²SCAN": 0.8, "PBEsol": 0.9, "PBEsol on the mesh": 0.9}, "principal_values_in_HSE06_MHz": [-32.4, -31.7, -29.2], "axis_of_b_in_HSE06": "0.63 -0.36 0.69", "quadrupole_coupling_eQVzz/h_MHz": {"HSE06": 15.7, "DD-PBE0": 14.6, "r²SCAN": 13.2, "PBEsol": 9.93, "PBEsol on the mesh": 10.6}, "η_in_HSE06": 0.56}, {"nucleus": "¹⁴N", "count": 3, "role": "the one with the most spin in HSE06", "place_Å": "1.86 -1.07 -0.60", "neighbours": "3 Ga at 1.94 to 1.96 Å and 1 Na at 2.23 Å", "spin_on_each_atom": {"HSE06": 0.75, "DD-PBE0": 0.706, "r²SCAN": 0.664, "PBEsol": 0.508, "PBEsol on the mesh": 0.539}, "spin_in_its_sphere_in_HSE06": {"s": 0.019, "p": 0.495}, "isotropic_a_MHz": {"HSE06": 8.33, "DD-PBE0": 7.26, "r²SCAN": 14.5, "PBEsol": 4.53, "PBEsol on the mesh": 4.76}, "core's_part_of_a_in_HSE06_MHz": -12.0, "axial_b_MHz": {"HSE06": 11.7, "DD-PBE0": 11.1, "r²SCAN": 10.5, "PBEsol": 7.54, "PBEsol on the mesh": 8.19}, "principal_values_in_HSE06_MHz": [31.8, -3.43, -3.41], "axis_of_b_in_HSE06": "0.81 -0.47 -0.34", "quadrupole_coupling_eQVzz/h_MHz": {"HSE06": 3.94, "DD-PBE0": 3.54, "r²SCAN": 3.04, "PBEsol": 1.42, "PBEsol on the mesh": 1.82}, "η_in_HSE06": 0.03}, {"nucleus": "⁶⁹Ga", "count": 3, "place_Å": "1.59 -0.92 2.73", "from_the_nearest_atom_with_the_most_spin_Å": 3.35, "neighbours": "4 N at 1.91 to 1.96 Å", "spin_on_each_atom": {"HSE06": -0.003, "DD-PBE0": -0.003, "r²SCAN": -0.003, "PBEsol": 0.001, "PBEsol on the mesh": 0.001}, "spin_in_its_sphere_in_HSE06": {"s": -0.002, "p": -0.003, "d": 0.003}, "isotropic_a_MHz": {"HSE06": -13.2, "DD-PBE0": -15.3, "r²SCAN": -18.8, "PBEsol": -16.2, "PBEsol on the mesh": -16.4}, "axial_b_MHz": {"HSE06": 0.35, "DD-PBE0": 0.46, "r²SCAN": 0.45, "PBEsol": 0.63, "PBEsol on the mesh": 0.69}, "principal_values_in_HSE06_MHz": [-13.7, -13.4, -12.5], "axis_of_b_in_HSE06": "0.80 -0.46 0.38", "quadrupole_coupling_eQVzz/h_MHz": {"HSE06": -10.7, "DD-PBE0": -9.95, "r²SCAN": -10.0, "PBEsol": -10.6, "PBEsol on the mesh": -9.81}, "η_in_HSE06": 0.06}, {"nucleus": "¹⁴N", "count": 1, "place_Å": "0.00 0.00 2.22", "from_the_nearest_atom_with_the_most_spin_Å": 3.55, "neighbours": "3 Ga at 1.90 to 1.91 Å and 1 Na at 2.22 Å", "spin_on_each_atom": {"HSE06": 0.242, "DD-PBE0": 0.286, "r²SCAN": 0.29, "PBEsol": 0.283, "PBEsol on the mesh": 0.319}, "spin_in_its_sphere_in_HSE06": {"s": 0.009, "p": 0.17}, "isotropic_a_MHz": {"HSE06": 5.39, "DD-PBE0": 5.21, "r²SCAN": 7.3, "PBEsol": 3.52, "PBEsol on the mesh": 4.22}, "core's_part_of_a_in_HSE06_MHz": -4.14, "axial_b_MHz": {"HSE06": 3.82, "DD-PBE0": 4.49, "r²SCAN": 4.48, "PBEsol": 4.03, "PBEsol on the mesh": 4.71}, "principal_values_in_HSE06_MHz": [13.0, 1.58, 1.58], "axis_of_b_in_HSE06": "0.00 0.00 1.00", "quadrupole_coupling_eQVzz/h_MHz": {"HSE06": -0.26, "DD-PBE0": 0.1, "r²SCAN": 0.02, "PBEsol": -0.15, "PBEsol on the mesh": 0.24}, "η_in_HSE06": 0.0}, {"nucleus": "⁶⁹Ga", "count": 3, "place_Å": "0.00 5.52 0.13", "from_the_nearest_atom_with_the_most_spin_Å": 3.45, "neighbours": "4 N at 1.94 to 1.95 Å", "spin_on_each_atom": {"HSE06": -0.002, "DD-PBE0": -0.002, "r²SCAN": -0.002, "PBEsol": -0.001, "PBEsol on the mesh": -0.001}, "spin_in_its_sphere_in_HSE06": {"s": -0.001, "p": -0.001}, "isotropic_a_MHz": {"HSE06": -3.51, "DD-PBE0": -3.82, "r²SCAN": -5.15, "PBEsol": -5.79, "PBEsol on the mesh": -5.19}, "axial_b_MHz": {"HSE06": 0.21, "DD-PBE0": 0.21, "r²SCAN": 0.23, "PBEsol": 0.2, "PBEsol on the mesh": 0.23}, "principal_values_in_HSE06_MHz": [-3.79, -3.66, -3.09], "axis_of_b_in_HSE06": "0.00 0.99 0.16", "quadrupole_coupling_eQVzz/h_MHz": {"HSE06": 2.19, "DD-PBE0": 2.16, "r²SCAN": 2.15, "PBEsol": 2.04, "PBEsol on the mesh": 2.05}, "η_in_HSE06": 0.96}, {"nucleus": "⁶⁹Ga", "count": 1, "place_Å": "0.00 0.00 -5.06", "from_the_nearest_atom_with_the_most_spin_Å": 4.95, "neighbours": "4 N at 1.94 to 2.01 Å", "spin_on_each_atom": {"HSE06": 0.0, "DD-PBE0": 0.0, "r²SCAN": -0.001, "PBEsol": -0.001, "PBEsol on the mesh": -0.001}, "isotropic_a_MHz": {"HSE06": -3.07, "DD-PBE0": -3.06, "r²SCAN": -3.66, "PBEsol": -4.34, "PBEsol on the mesh": -4.3}, "axial_b_MHz": {"HSE06": 0.16, "DD-PBE0": 0.11, "r²SCAN": 0.02, "PBEsol": -0.13, "PBEsol on the mesh": -0.07}, "principal_values_in_HSE06_MHz": [-3.23, -3.23, -2.76], "axis_of_b_in_HSE06": "0.00 0.00 1.00", "quadrupole_coupling_eQVzz/h_MHz": {"HSE06": 15.2, "DD-PBE0": 14.5, "r²SCAN": 13.7, "PBEsol": 11.4, "PBEsol on the mesh": 12.1}, "η_in_HSE06": 0.0}], "agreement_between_methods": {"about": "Each is against HSE06. The overlap is 1 − Σ|s − s′|/Σ(|s| + |s′|) over all atoms, and is 1 where their spins are the same. The counts and the mean are over the shells above that have a principal value of 5 MHz or more in HSE06, and the mean is of the changes' sizes, in the principal value whose axis lies nearest to that of HSE06's largest.", "DD-PBE0": {"overlap_of_the_atoms'_spins": 0.96, "shells_with_the_same_sign_of_a": "6 of 6", "same_strongest_shell": true, "mean_change_in_the_largest_principal_value_percent": 11}, "r²SCAN": {"overlap_of_the_atoms'_spins": 0.91, "shells_with_the_same_sign_of_a": "6 of 6", "same_strongest_shell": false, "mean_change_in_the_largest_principal_value_percent": 15}, "PBEsol": {"overlap_of_the_atoms'_spins": 0.76, "shells_with_the_same_sign_of_a": "6 of 6", "same_strongest_shell": true, "mean_change_in_the_largest_principal_value_percent": 23}}, "host_crystal": {"space_group": "P6_3mc", "primitive_cell_Å": ["3.1839 0.0000 0.0000", "-1.5920 2.7574 0.0000", "0.0000 0.0000 5.1846"], "supercell_matrix": [[3, -1, 1], [-2, -3, 2], [1, -2, -2]], "nearest_image_Å": 12.6}, "run_times": ["a rough start in PBEsol or PBEsol+U, an HSE06 relaxation, and the couplings in HSE06 and then in the three other methods, and in PBEsol on a mesh, in VASP (156 atoms): 6,339 s on 32 vCPUs (Intel Xeon).", "a rough start in PBEsol or PBEsol+U and an HSE06 relaxation of the other state, in VASP (156 atoms): 1,521 s on 32 vCPUs (Intel Xeon)."]}